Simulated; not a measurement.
{"formula": "BaAg2Ta2O7", "space_group": "I4/mmm", "property": "electric field gradients and quadrupole couplings", "method": {"name": "r²SCAN", "program": "dft", "known_error": "In our tests on 74 crystals, 83 quadrupole couplings of various elements lay typically 10% from the measured ones, and within 25% four times in five, though small ones can be far off."}, "notes": ["The gradients are for atoms at rest. Vzz is the tensor's principal value of largest size. A coupling is the size of eQVzz/h, for the isotope's tabulated quadrupole moment Q (Stone, IAEA, INDC(NDS)-0833, 2021). A site's number counts its element's sites in the structure's order.", "Spin–orbit coupling is left out, which can move the gradients at and beside Ta. In our tests it moved some heavy elements' by next to nothing, and Bi's in Bi₂Se₃ by over half.", "The remaining notes are on the crystal's structure and ground state.", "r²SCAN puts Cu's and Ag's filled d levels too high, so such a compound's gap is typically 0.8 to 1.5 eV too narrow, and can close."], "values": {"sites": {"Ag": {"Vzz_1e21_V_per_m2": 0.32, "asymmetry": 0.0}, "Ba": {"Vzz_1e21_V_per_m2": -0.24, "asymmetry": 0.0, "isotope": "137Ba", "quadrupole_coupling_size_MHz": 1.35, "highest_NQR_line_MHz": 0.677}, "Ta": {"Vzz_1e21_V_per_m2": -3.11, "asymmetry": 0.0, "isotope": "181Ta", "quadrupole_coupling_size_MHz": 239, "highest_NQR_line_MHz": 51.1}, "O1": {"Vzz_1e21_V_per_m2": 3.77, "asymmetry": 0.0, "Vzz_axis": "along c (towards a neighbouring Ta)", "isotope": "17O", "quadrupole_coupling_size_MHz": 2.34, "highest_NQR_line_MHz": 0.701}, "O2": {"Vzz_1e21_V_per_m2": -0.097, "asymmetry": 0.0, "Vzz_axis": "along c (towards a neighbouring Ta)", "isotope": "17O", "quadrupole_coupling_size_MHz": 0.06, "highest_NQR_line_MHz": 0.018}, "O3": {"Vzz_1e21_V_per_m2": 2.92, "asymmetry": 0.19, "Vzz_axis": "at right angles to c (towards a neighbouring Ta)", "isotope": "17O", "quadrupole_coupling_size_MHz": 1.81, "highest_NQR_line_MHz": 0.539}}}, "structure": {"cell": {"a": 3.998, "c": 21.282}, "sites": [["Ag", "4d", 0, 0.5, 0.25], ["Ba", "2a", 0, 0, 0], ["Ta", "4e", 0, 0, 0.3997], ["O", "2b", 0, 0, 0.5], ["O", "4e", 0, 0, 0.3109], ["O", "8g", 0, 0.5, 0.0928]], "relaxed_in": "r²SCAN", "starting_structure": "a calculated one from the Alexandria database"}, "ground_state": {"method": "r²SCAN", "program": "dft", "energy_above_hull_meV_per_atom": 71, "magnetic_order": "none"}, "notes_on_the_results": {"notes": ["By Löwdin's projections, O1's p orbital along the axis of Vzz holds 1.62 electrons, and the two across it 1.69 each on average; O2's p orbital along the axis of Vzz holds 1.66 electrons, and the two across it 1.68 each on average; O3's p orbital along the axis of Vzz holds 1.61 electrons, and the two across it 1.68 each on average. These counts move charge from anions to cations, so they compare only between sites with like neighbours, and to about 0.03 electron. In our tests an imbalance of under 0.2 electron followed the gradient poorly."]}, "run_times": {"this_property": ["r²SCAN single point with electric field gradients (12 atoms, 256 k-points): 11 s on 4 vCPUs (AMD EPYC).", "r²SCAN single point (12 atoms, 256 k-points): 14 s on 4 vCPUs (AMD EPYC).", "Together these used 1.7 vCPU-minutes."]}}